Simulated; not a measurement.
{"formula": "CaFe3F9", "space_group": "P2_1/m", "property": "band gap", "method": {"name": "HSE06, without phonons or spin–orbit coupling", "program": "dft", "known_error": "In our tests on 44 magnetic insulators of 3d metals, HSE06 missed the measured gap, mostly an edge of absorption, by 0.7 eV on average, and was usually too wide."}, "notes": ["Coordinates of k are in the reciprocal axes of the conventional cell.", "The remaining notes are on the crystal's structure and ground state.", "r²SCAN+U can choose the wrong magnetic order, or give one to a crystal that really has none."], "values": {"band_gap_eV": 1.64, "gap_type": "indirect, but nearly direct", "valence_top_at": "Γ", "conduction_bottom_at": "zone-boundary point k = (0.5, 0.5, −0.5)", "least_direct_gap_eV": 1.65, "least_direct_gap_at": "zone-boundary point k = (0, 0.5, 0)", "sizes_of_the_largest_moments_within_atomic_spheres_μB": {"Fe": 4.09}}, "structure": {"cell": {"a": 5.418, "b": 7.472, "c": 8.235, "beta": 94.02}, "sites": [["Ca", "2e", 0.0333, 0.25, 0.4271], ["Fe", "2a", 0, 0, 0], ["Fe", "4f", 0.4662, 0.0071, 0.6952], ["F", "2e", 0.0962, 0.25, 0.9738], ["F", "2e", 0.3123, 0.25, 0.649], ["F", "2e", 0.4016, 0.25, 0.3067], ["F", "4f", 0.1255, 0.5629, 0.789], ["F", "4f", 0.2481, 0.5481, 0.4738], ["F", "4f", 0.3149, 0.5509, 0.1076]], "relaxed_in": "r²SCAN+U (U = 2.5 eV on Fe)", "starting_structure": "a calculated one from the Alexandria database"}, "ground_state": {"method": "r²SCAN+U", "program": "dft", "energy_above_hull_meV_per_atom": 22, "band_gap_eV": 1.01, "magnetic_order": "antiferromagnetic"}, "run_times": {"this_property": ["HSE06 single point with band energies (26 atoms, 24 k-points, bands at 4 k-points, spin-polarised): 2.1 min on 16 vCPUs (AMD EPYC)."]}}